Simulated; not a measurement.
{"formula": "Mn3O4", "space_group": "I4_1/amd", "property": "the optical frequencies, with the atoms that move in each", "method": {"name": "lattice dynamics at Γ, starting from the crystal as relaxed in revPBE", "program": "our DFT code", "run_in": "revPBE", "as_run": ["Our DFT code calculated the vibrations at Γ by perturbation theory in revPBE, for the relaxed crystal, in its magnetic order and averaged over that order's domains."], "in_general": "The harmonic frequencies at the zone centre of the primitive cell are calculated in the ground state's own method and magnetic order, for a metal or an insulator. They leave out the longitudinal shift, anharmonicity and the rest of the zone, so they can't show that a crystal is stable. Against 15 or more crystals' measurements, r²SCAN's and HSE06's highest frequency was typically 2 or 3% off, more if soft. Our DFT code gives the force constants, or VASP the forces on displaced atoms, from which our own scripts take them. The scripts impose the crystal's symmetry and the acoustic sum rule, and find the modes."}, "notes": ["Our DFT code calculated the vibrations at Γ by perturbation theory in revPBE, for the relaxed crystal, in its magnetic order and averaged over that order's domains."], "structure": {"origin_choice": 2, "cell": {"a": 5.787, "c": 9.773}, "sites": [["Mn", "4a", 0, 0.75, 0.125], ["Mn", "8d", 0, 0, 0.5], ["O", "16h", 0, 0.0267, 0.2539]], "relaxed_in": "revPBE", "starting_structure": "a measured one from the Crystallography Open Database"}, "values": {"lowest_optical_vibration_at_Γ_in_cm⁻¹": 108, "highest_vibration_at_Γ_without_the_longitudinal_shift_in_cm⁻¹": 575}, "notes_on_the_results": {"notes": ["Optical vibrations at Γ in cm⁻¹, each with the element that has the largest share of its kinetic energy: 108 (×2, 86% Mn), 134 (×2, 92% Mn), 139 (92% Mn), 147 (×2, 78% Mn), 152 (91% Mn), 153 (73% Mn), 194 (×2, 59% O), 208 (83% Mn), 237 (66% O), 243 (90% Mn), 250 (×2, 83% O), 261 (100% O), 310 (74% O), 321 (×2, 54% O), 329 (52% Mn), 348 (83% Mn), 374 (100% O), 385 (100% O), 396 (60% O), 432 (83% O), 442 (×2, 96% O), 447 (×2, 67% O), 473 (90% O), 527 (×2, 100% O), 542 (×2, 69% O), 544 (80% O), 562 (99% O), 574 (100% O), 575 (85% O). In a polar crystal these are the transverse frequencies.", "Each element's frequency in cm⁻¹, if one of its atoms moved in every primitive cell, all in step, with the other atoms held, as a root mean square over sites and directions: Mn 252 and O 411. The root mean square of all the frequencies at Γ, with the three acoustic ones as zero, is 351 cm⁻¹."]}, "run_times": {"this_calculation": ["Our DFT code, revPBE DFPT Γ-point phonons with their ground state (14 atoms, 128 k-points, spin-polarised): 21 min on 16 vCPUs (Intel Xeon)."]}}